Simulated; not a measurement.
{"material": "amorphous Al₇₃Ca₁₆B₁₁ oxynitride with 7% N", "family": "silicate glasses and oxynitrides", "design": {"base": "Al", "second": "Ca", "second_percent": 16, "third": "B", "third_percent": 11, "fourth": null, "fourth_percent": 0, "nitrogen": 7}, "nominal_atomic_percent": {"Al": 30.78, "B": 4.64, "Ca": 6.75, "N": 4.05, "O": 53.79}, "method": "One cell of this glass, which learned potentials quenched from the melt and DFT then relaxed. One cell's values scatter about the glass's. Springs kept the hot anions from pairing. So fast a quench leaves more disorder than a real glass has, and the composition may really crystallise or unmix. VASP then calculated the cells in r²SCAN+rVV10 at one k-point, without spin. A cell counts as relaxed if no force is over 0.15 eV/Å. A learned potential proposes how the ions follow a strain or a field, and directions in which it slides are pinned. That can leave one cell's modulus a fifth too high. The moduli are Voigt's averages, an upper bound. Neighbours are counted within 1.32 times the cation's usual distance to its three nearest anions, and their means are over the cations. The mean bond length averages each kind of bond's median. The formation energy is from the elements' crystals and molecules, whose runs had their own cutoff and k-meshes, with no correction. The electrons' responses are plain r²SCAN's. The spectrum is of independent electrons on a finer mesh, with the empty bands raised by HSE06's shift. Tauc's line is fitted where α is 30,000 to 200,000 per cm, and no gap is given where it ends well below the cells' lowest transitions. The index is at 633 nm, from ε∞ in a finite field, with that spectrum's dispersion.", "check_against_measurements": {"summary": "Against measurements on dense films and bulk glasses of oxides and oxynitrides, this method's mean error, and its root-mean-square error in a change, were: density 1% low and 5% (45 cases); Young's modulus 18% low and 21% (29 cases); index 1% high and 3% (34 cases); dielectric constant κ 3% low and 37% (76 cases); Tauc gap 13% low and 23% (31 cases, and 1 with no value). Over amorphous materials of all sorts, they were 1% high and 2% for 50 bond lengths, and 1% high and 13% for 53 coordination numbers. No formation energy or thermal conductivity was compared.", "properties": {"density": {"bar": "met", "least_change_taken_as_resolved": "12%"}, "Young's modulus": {"bar": "missed, with an error in a change of 21% (23% among films), against a bar of 11% and 64% for predicting no change", "least_change_taken_as_resolved": "26%"}, "refractive index": {"bar": "missed, with an error in a change of 4.1% among films, against a bar of 3.5% and 19% for predicting no change", "least_change_taken_as_resolved": "7%"}, "dielectric constant κ": {"bar": "missed, with an error in a change of 37% (45% among films), against a bar of 15% and 90% for predicting no change", "least_change_taken_as_resolved": "57%"}, "Tauc gap": {"bar": "missed, with an error in a change of 23%, against a bar of 9% and 39% for predicting no change", "least_change_taken_as_resolved": "26%"}, "mean bond length": {"bar": "missed, with an error in a change of 2.7% among films, against a bar of 2% and 22% for predicting no change", "least_change_taken_as_resolved": "4%"}, "mean coordination number": {"bar": "missed, with an error in a change of 13% (15% among films), against a bar of 10% and 69% for predicting no change", "least_change_taken_as_resolved": "17%"}}}, "atoms_in_the_cell": {"Al": 31, "B": 5, "Ca": 7, "N": 4, "O": 55}, "density_g_per_cm3": 3.046, "youngs_modulus_gpa": 117.717, "mean_coordination": 4.674, "mean_bond_length_angstrom": 1.933, "formation_energy_ev_per_atom": -3.025, "static_dielectric_constant": 8.474, "refractive_index": 1.71, "tauc_gap_ev": 5.144, "bulk_modulus_gpa": 86.501, "shear_modulus_gpa": 46.229, "electronic_dielectric_constant": 2.873, "hse06_gap_between_levels_at_gamma_ev": 4.734, "failures": [], "structure_from_the_learned_potential": {"cubic_cell_side_angstrom": 10.487, "positions_angstrom": {"Al": [[3.867, 6.667, 6.224], [5.584, 3.234, 2.438], [2.958, 1.898, 7.56], [5.431, 5.367, 4.681], [3.585, 5.04, 0.701], [10.11, 9.342, 7.388], [4.81, 0.335, 3.382], [10.374, 1.66, 8.713], [7.547, 1.271, 4.196], [7.905, 3.442, 9.517], [6.442, 7.763, 1.793], [7.627, 0.89, 7.452], [1.294, 6.554, 0.241], [5.364, 1.514, 8.793], [4.653, 9.907, 6.531], [2.117, 10.343, 2.335], [5.059, 7.391, 9.868], [2.606, 5.338, 8.781], [5.081, 2.366, 5.694], [2.714, 1.167, 4.807], [6.653, 8.619, 4.56], [10.249, 3.746, 0.524], [4.105, 9.728, 0.37], [7.587, 3.821, 6.227], [2.703, 9.044, 8.184], [9.408, 3.716, 4.162], [7.174, 8.339, 7.65], [10.142, 1.185, 5.65], [9.314, 6.956, 1.121], [9.477, 7.407, 5.616], [0.734, 9.644, 10.399]], "B": [[6.898, 5.596, 0.155], [8.066, 2.366, 1.785], [1.12, 9.553, 4.928], [10.207, 1.092, 1.109], [10.424, 5.95, 3.62]], "Ca": [[2.794, 2.196, 0.174], [9.442, 9.256, 3.08], [7.227, 0.017, 0.206], [3.364, 7.583, 3.165], [5.572, 5.009, 8.007], [9.527, 5.892, 8.559], [1.835, 4.373, 5.277]], "N": [[8.961, 7.843, 7.355], [1.272, 0.361, 5.416], [9.524, 0.679, 7.368], [3.266, 2.506, 5.859]], "O": [[4.186, 2.768, 8.57], [8.518, 3.432, 0.904], [6.514, 4.436, 10.075], [7.131, 1.925, 8.951], [3.95, 9.691, 2.226], [8.816, 1.117, 1.525], [4.894, 0.681, 10.24], [2.196, 4.354, 10.214], [7.833, 4.326, 7.874], [0.386, 10.46, 1.793], [8.243, 7.991, 4.566], [5.706, 7.696, 3.379], [10.134, 0.549, 10.128], [2.931, 1.268, 3.053], [8.261, 2.678, 3.258], [6.201, 7.231, 8.59], [1.004, 9.304, 8.575], [4.17, 3.604, 1.454], [4.122, 5.837, 9.632], [0.11, 4.637, 3.233], [3.605, 5.9, 4.612], [8.094, 8.259, 1.527], [9.743, 3.272, 9.275], [4.086, 10.396, 4.942], [3.098, 5.363, 7.134], [3.663, 8.505, 9.559], [3.479, 8.308, 6.747], [5.805, 3.952, 5.911], [5.619, 8.729, 0.547], [7.593, 2.04, 5.912], [0.521, 2.29, 1.123], [5.494, 2.001, 3.928], [1.347, 6.515, 8.951], [0.195, 6.243, 4.96], [8.15, 6.111, 10.474], [6.66, 2.099, 1.583], [8.416, 4.79, 5.109], [1.621, 9.106, 3.69], [5.603, 6.466, 6.05], [6.189, 9.027, 6.224], [5.93, 6.326, 0.845], [7.213, 9.923, 8.445], [9.999, 6.915, 2.777], [10.412, 5.498, 0.564], [0.274, 8.746, 5.716], [0.226, 8.016, 0.446], [10.45, 2.877, 5.303], [5.623, 1.058, 6.983], [1.558, 2.011, 8.53], [2.7, 6.466, 1.335], [5.954, 4.712, 3.212], [2.352, 10.255, 0.454], [9.033, 0.403, 4.524], [6.554, 10.25, 3.672], [3.456, 0.122, 7.737]]}}, "structure_relaxed_by_dft": {"cubic_cell_side_angstrom": 10.473, "positions_angstrom": {"Al": [[3.864, 6.654, 6.214], [5.58, 3.232, 2.445], [2.958, 1.904, 7.551], [5.447, 5.367, 4.675], [3.583, 5.036, 0.707], [10.088, 9.325, 7.384], [4.802, 0.332, 3.363], [10.358, 1.663, 8.704], [7.512, 1.279, 4.195], [7.896, 3.44, 9.518], [6.421, 7.758, 1.794], [7.619, 0.884, 7.447], [1.291, 6.553, 0.231], [5.366, 1.531, 8.798], [4.644, 9.897, 6.525], [2.125, 10.316, 2.329], [5.044, 7.377, 9.856], [2.599, 5.31, 8.765], [5.09, 2.361, 5.698], [2.715, 1.169, 4.79], [6.647, 8.608, 4.557], [10.25, 3.752, 0.526], [4.099, 9.712, 0.362], [7.578, 3.825, 6.226], [2.693, 9.026, 8.162], [9.394, 3.721, 4.158], [7.162, 8.319, 7.638], [10.124, 1.192, 5.639], [9.294, 6.956, 1.119], [9.473, 7.393, 5.606], [0.73, 9.634, 10.378]], "B": [[6.869, 5.579, 0.169], [8.053, 2.359, 1.79], [1.12, 9.535, 4.915], [10.194, 1.087, 1.118], [10.414, 5.947, 3.602]], "Ca": [[2.792, 2.194, 0.19], [9.41, 9.275, 3.073], [7.231, 0.001, 0.204], [3.353, 7.567, 3.164], [5.561, 5.0, 7.999], [9.512, 5.887, 8.555], [1.87, 4.361, 5.225]], "N": [[8.944, 7.827, 7.345], [1.254, 0.371, 5.359], [9.513, 0.678, 7.359], [3.27, 2.504, 5.848]], "O": [[4.181, 2.779, 8.564], [8.515, 3.415, 0.899], [6.489, 4.415, 10.075], [7.132, 1.921, 8.946], [3.949, 9.663, 2.213], [8.804, 1.101, 1.543], [4.884, 0.686, 10.232], [2.187, 4.345, 10.215], [7.82, 4.327, 7.875], [0.396, 10.445, 1.797], [8.24, 7.986, 4.558], [5.693, 7.682, 3.385], [10.114, 0.55, 10.116], [2.964, 1.259, 3.035], [8.25, 2.678, 3.257], [6.191, 7.214, 8.583], [0.998, 9.293, 8.561], [4.15, 3.605, 1.487], [4.11, 5.822, 9.617], [0.103, 4.628, 3.207], [3.62, 5.881, 4.6], [8.072, 8.255, 1.519], [9.739, 3.282, 9.264], [4.086, 10.39, 4.933], [3.103, 5.342, 7.119], [3.652, 8.488, 9.54], [3.48, 8.295, 6.729], [5.799, 3.954, 5.906], [5.609, 8.719, 0.54], [7.568, 2.044, 5.915], [0.522, 2.29, 1.129], [5.514, 1.996, 3.935], [1.342, 6.492, 8.927], [0.211, 6.228, 4.945], [8.128, 6.087, 0.006], [6.644, 2.089, 1.586], [8.397, 4.797, 5.1], [1.631, 9.079, 3.675], [5.606, 6.463, 6.045], [6.184, 9.027, 6.217], [5.896, 6.321, 0.851], [7.212, 9.901, 8.439], [9.987, 6.919, 2.768], [10.396, 5.503, 0.562], [0.281, 8.731, 5.719], [0.21, 8.009, 0.423], [10.43, 2.89, 5.31], [5.613, 1.06, 6.992], [1.558, 2.005, 8.525], [2.698, 6.47, 1.326], [5.975, 4.71, 3.207], [2.349, 10.234, 0.448], [8.999, 0.413, 4.531], [6.544, 10.229, 3.656], [3.438, 0.121, 7.72]]}}, "run_times": ["melt and quench on the learned potential PET-MAD-S 1.6 (with VASP's single points, to correct its pressure), 6 runs (97 to 102 atoms): 5,254 to 6,479 s each on 4 vCPUs (AMD EPYC).", "r²SCAN+rVV10 relaxation in VASP, 6 runs (97 to 102 atoms): 223 to 808 s each on 16 vCPUs (AMD EPYC, Intel Xeon).", "r²SCAN response to a field in VASP, 4 runs (100 to 102 atoms): 791 to 1,341 s each on 16 vCPUs (AMD EPYC, Intel Xeon).", "r²SCAN+rVV10 force constants in VASP, 4 runs (100 to 102 atoms): 423 to 632 s each on 16 vCPUs (AMD EPYC, Intel Xeon).", "r²SCAN+rVV10 elastic constants in VASP, 6 runs (97 to 102 atoms): 592 to 1,063 s each on 16 vCPUs (AMD EPYC, Intel Xeon).", "HSE06 levels in VASP, 4 runs (100 to 102 atoms): 82 to 234 s each on 16 vCPUs (AMD EPYC, Intel Xeon).", "r²SCAN optical spectrum in VASP, 4 runs (100 to 102 atoms): 334 to 978 s each on 16 vCPUs (AMD EPYC)."]}